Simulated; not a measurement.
{"title": "Sc dissolved in Os", "series": ["Guests in Os, on the host's site", "Sc in elemental metals, on the host's site"], "method": "Plane-wave PAW DFT in our DFT code, in a neutral periodic cell of the ideal crystal, of fixed size, at 0 K, with no zero-point energy or spin–orbit coupling. The learned potential PET-OMat-S 1.0 proposed starting structures, and gives none of the values. r²SCAN relaxed them with quicker settings: a 3×3×2 k-mesh, a smearing of 0.2 eV, coarser grids, larger cores for a host's late metals, and plane waves that fade out around 390 eV. r²SCAN's energies are single points at those structures, on a 6×6×5 mesh (interpolated from a coarser one) with that cutoff at 570 eV and a search for lower electronic and magnetic states, and are extrapolated from a smearing of 0.1 eV to none. PBEsol, RPBE and optB86b-vdW gave single points on the coarse mesh, with spin only where r²SCAN has moments and with those structures stretched to each one's own lattice, and take r²SCAN's correction for the mesh.", "definitions": "A solution energy is that of putting one guest atom in the crystal, and is positive where that costs energy. The guest comes from hexagonal close-packed Sc. A removed host atom joins the host. A relaxation volume is by how much the defect would swell the crystal at a fixed shape (which the bulk modulus also assumes), from the cell's pressure. The strain energy is roughly what that swelling would take off the solution energy, and hasn't been taken off. A route's highest saddle includes the making of any vacancy, and so is its activation energy in equilibrium, along its easiest direction. Routes and sites that aren't listed aren't compared, and may be lower.", "known_errors": "These solution energies haven't been checked against measurements. In metals, solutes' activation energies by vacancies were on average 6% off the measured ones, and their differences 74%. That misses our mark for the differences. In tests, a final mesh 1.6 times as dense moved 9 solution energies by 0.03 eV on average (0.9% of their size, and 0.06 eV at most). Cells of twice the size moved 15 solution energies by 0.05 eV on average (1.4% of their size, and 0.19 eV at most). VASP in our DFT code's place moved 9 solution energies by 0.01 eV on average (0.3% of their size, and 0.03 eV at most).", "host": {"name": "Os", "structure": "hexagonal close-packed", "space_group": "P6_3/mmc (194)", "r²SCAN lattice constants, Å": [2.738, 2.738, 4.318], "r²SCAN bulk modulus, GPa": 427, "supercell": "96 sites, at least 10.95 Å from their images"}, "sites": {"on the Os site": {"solution energy, eV": {"r²SCAN": -0.11, "PBEsol": 0.01, "RPBE": 0.03, "optB86b-vdW": -0.19}, "agreement": "r²SCAN, PBEsol, RPBE and optB86b-vdW put it from -0.19 to 0.03 eV, a spread of 200% of r²SCAN's value, and differ on its sign.", "in r²SCAN": {"guest's nearest atoms' distances, Å": {"Os": [2.73, 2.73, 2.73, 2.73, 2.73, 2.73, 2.78, 2.78, 2.78, 2.78, 2.78, 2.78]}, "guest's Bader charge, e": 1.53, "guest's Bader volume, Å³": 8.4, "guest's moment, μB": 0.0, "relaxation volume, Å³": 4.0, "those distances in the perfect crystal, Å": {"Os": [2.68, 2.68, 2.68, 2.68, 2.68, 2.68, 2.74, 2.74, 2.74, 2.74, 2.74, 2.74]}, "guest's distance from the site, Å": 0.0, "largest move of a host atom, Å": 0.05, "strain energy of the fixed cell, eV": 0.02, "atoms around the guest (x y z from it, Å)": "Os 0.00 1.61 2.20; Os 1.39 -0.80 -2.20; Os -1.39 -0.80 2.20; Os 1.39 -0.80 2.21; Os 0.00 1.61 -2.20; Os -1.39 -0.80 -2.20; Os -2.78 0.01 0.00; Os -1.39 -2.41 0.00; Os 2.78 0.01 0.00; Os 1.39 -2.41 0.00; Os -1.40 2.41 0.00; Os 1.40 2.41 0.00"}}}, "compared": {"each route's highest saddle over the guest on its lowest site, eV": {"by vacancies": {"r²SCAN": 6.02, "PBEsol": 6.27, "RPBE": 5.61, "optB86b-vdW": 5.98}}}, "run_times": ["r²SCAN relaxation of the perfect supercell, in our DFT code (96 atoms): 90 s on 16 vCPUs (AMD EPYC).", "r²SCAN single points at the full cutoff, on the fine mesh with a search for lower electronic states, and on the coarse mesh, in our DFT code (96 atoms): 1,762 s on 16 vCPUs (AMD EPYC).", "single points in PBEsol, RPBE, optB86b-vdW, in our DFT code (96 atoms): 238 s on 8 vCPUs (AMD EPYC).", "relaxations of a reference crystal or molecule in each functional, in our DFT code, 4 runs (2 atoms): 12 to 34 s each on 8 vCPUs (AMD EPYC).", "a search for single sites' forms with the learned potential PET-OMat-S 1.0, which only proposes structures (96 atoms): 39 s on 4 vCPUs (AMD EPYC).", "r²SCAN relaxations of one site, in our DFT code (96 atoms): 145 s on 8 vCPUs (AMD EPYC 9755).", "r²SCAN single points at the full cutoff, on the fine mesh with a search for lower electronic states, and on the coarse mesh, in our DFT code (96 atoms): 49 s on one H100.", "single points in PBEsol, RPBE, optB86b-vdW, in our DFT code (96 atoms): 20 s on one H100."]}